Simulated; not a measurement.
{"formula": "Bi3GaS6", "space_group": "Cmc2_1", "property": "point defect", "of": {"defect": "Pm on Bi's site", "site": ["Bi", "8b", 0.1861, 0.3959, 0.0706]}, "method": {"name": "HSE06 supercell at one k-point, with the atoms held where r²SCAN+rVV10 left them after a search in PBEsol, and corrected for its size, with the 4f electrons of Pm held in the core, as many as Pm³⁺ has", "program": "VASP 6.6.1, with our DFT code for the band gap and the permittivities, and pydefect 0.10.1 for the correction", "known_error": "This sort of defect wasn't checked systematically, but donors' levels deeper than 0.1 eV were 0.3 eV from measured ones on average, and anion vacancies' 0.5 eV; any level at which the 4f shell of Pm gains or loses an electron is missing, and so is any charge that needs one."}, "notes": ["Charges from +4 to −2 were calculated, in a supercell of 60 atoms whose images lie 10.9 Å apart. There, at one mean-value k-point, away from Γ, VASP relaxed 22 defect structures with PBEsol, and then, with r²SCAN+rVV10, the best at each charge that the defect held. A relaxation stops, often at its first step in the second functional, once it is predicted to gain under 4 meV more in the first or 8 meV in the second, and that gain is counted. One that runs out of steps may have up to 50 meV left. The size correction (after Kumagai and Oba) uses a static permittivity of 40 to 90 by axis. Of two sites it is on the one that is lowest at a charge of 0, by 0.06 eV in PBEsol. Its other charges were started only there, and on another site its levels may differ.", "The 4f electrons of Pm are held in the core, so any band edge, level or trapping that they would bring is left out.", "An electron that might trap itself beside it wasn't sought. This Pm has no valence electron left to give once the defect's charge is 0, so at +2 the further holes are on the host's atoms. Only the nearest neighbours are listed, so longer bonds may be left out.", "The remaining notes are on the crystal's structure and ground state.", "Without spin–orbit coupling, the gap in r²SCAN+rVV10 of a compound of Pb, Bi or Po can be far wider than the real one, as it is in PbTe and Bi₂Te₃.", "With spin–orbit coupling a gap in r²SCAN+rVV10 is usually too narrow, so it needn't be nearer the real one than the gap without."], "values": {"host_band_gap_eV": 2.14, "stable_charges": [3, 2, 0], "further_charges_may_be_stable": true, "transition_levels": [{"charges": "+3/+2", "above_valence_band_eV": 0.38, "below_conduction_band_eV": 1.76}, {"charges": "+2/0", "above_valence_band_eV": 0.84, "below_conduction_band_eV": 1.31}]}, "structure": {"cell": {"a": 10.984, "b": 13.597, "c": 6.538}, "sites": [["Bi", "4a", 0, 0.1019, 0], ["Bi", "8b", 0.1861, 0.3959, 0.0706], ["Ga", "4a", 0, 0.3022, 0.6146], ["S", "4a", 0, 0.2798, 0.2744], ["S", "4a", 0, 0.4553, 0.7572], ["S", "8b", 0.1608, 0.028, 0.2877], ["S", "8b", 0.1639, 0.2353, 0.7826]], "relaxed_in": "r²SCAN+rVV10", "starting_structure": "a calculated one from the Alexandria database"}, "ground_state": {"method": "r²SCAN+rVV10", "program": "our DFT code", "energy_above_hull_meV_per_atom": 34, "magnetic_order": "none"}, "notes_on_the_results": {"notes": ["VASP then ran HSE06 on four of the defect's structures and on the perfect cell, with the atoms held. Those are the states that were stable in r²SCAN or might become so, and the hybrid hasn't tested any other charge. The valence-band top is the perfect cell's highest level, moved by r²SCAN's step from its k-point to the true top, and the gap of 2.1 eV is HSE06's by our DFT code. These values leave out spin–orbit coupling, which narrows the ground state's gap by 0.51 eV.", "As the Fermi level rises through the gap, the defect's charge goes from +3 to +2, then 0. (+3/+2) lies 0.38 eV above the valence-band top and 1.76 eV below the conduction-band bottom. (+2/0) lies 0.84 eV above the valence-band top and 1.31 eV below the conduction-band bottom. It takes more than one electron at once, and there the charge +1 lies at most 0.84 eV higher (which is what a free hole adds to the charge of 0), so the size of any negative U isn't known. No negative state was found to be stable in the gap.", "Counting from the valence-band top, the study from r²SCAN+rVV10's energies, in the same gap, has (+3/+2) at 0.37 eV; (+2/0) at 0.72 eV.", "At a charge of 0, it has 7 S at 2.75 to 2.96 Å, where Bi had 7 S at 2.71 to 3.12 Å. At a charge of +2, it has 7 S at 2.75 to 2.96 Å, where Bi had 7 S at 2.71 to 3.12 Å, and lies 0.4 Å off the site, and two S have formed a bond of 2.12 Å. At a charge of +3, with one unpaired electron and 76% of the atoms' spin on two S, it has 7 S at 2.73 to 2.94 Å, where Bi had 7 S at 2.71 to 3.12 Å, and lies 0.4 Å off the site, and one S atom has moved 0.8 Å off its site, and two S have formed a bond of 2.01 Å."]}, "run_times": {"this_property": ["Our DFT code, r²SCAN single point, 2 runs (20 atoms): 16 s (24 k-points) and 53 s (90 k-points) on 4 vCPUs (AMD EPYC).", "Our DFT code, r²SCAN single point with band energies, 2 runs (20 atoms, 24 k-points): 20 s (bands at 36 k-points) and 21 s (bands at 50 k-points) on 16 vCPUs (AMD EPYC).", "Our DFT code, r²SCAN single point with band energies (20 atoms, 24 k-points, bands at 7 k-points): 23 s on 4 vCPUs (AMD EPYC).", "Our DFT code, HSE06 single point with band energies (20 atoms, 36 k-points, bands at 6 k-points): 2.6 min on 32 vCPUs (Intel Xeon).", "Our DFT code, r²SCAN single point with band energies (20 atoms, 54 k-points, bands at 4 k-points): 37 s on 4 vCPUs (Intel Xeon).", "Our DFT code, r²SCAN DFPT Γ-point phonons, permittivity and Born charges with their ground state (20 atoms, 36 k-points, further k-points of its own for the field's response): 2.5 min on 16 vCPUs (Intel Xeon).", "Our DFT code, r²SCAN DFPT Γ-point phonons with their ground state (20 atoms, 120 k-points): 8.0 min on 16 vCPUs (Intel Xeon).", "pydefect, finite-size charge corrections, 24 runs: 2 to 4 s each on 4 vCPUs, summing to 63 s.", "Its runs, timed or not, include those on the perfect crystal, and the semilocal search for the defect's structures."]}}